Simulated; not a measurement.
{"formula": "Fe4CoIr5", "space_group": "Pmmm", "property": "magnetocrystalline anisotropy and orbital moments", "method": {"name": "r²SCAN with spin–orbit coupling, in the projected form, by second variation, summed by tetrahedra", "program": "dft", "known_error": "On 20 ferromagnetic metals in our tests, given their measured structures and orders, it had the measured easy direction for 16 and the anisotropy constant within a factor of two for 10, but another order can reverse its sign. r²SCAN has no unique form for spins that can tilt. On 60 random magnets with small cells, in the DFT code but with smearing, older PAW data and coarser k-meshes, the spin–orbit part in its multicollinear form, which we trust less, differed from the projected form's by a median of 21%, and had the other sign for 6. In the projected form, second variation came within 10% of self-consistent runs for 56 of the 58 of those that had both."}, "notes": ["With so heavy an element, second variation can be a third off a self-consistent result.", "The remaining notes are on the crystal's structure and ground state.", "r²SCAN puts the magnetic metals Cr, Fe and Co too low in energy beside many of their compounds, so one that has been made can seem unstable, most of all where that element is among its competing phases.", "r²SCAN can give a metal moments that are too large, or that the real one lacks, and can choose the wrong order."], "values": {"anisotropy_constant_MJ_per_m3": 10.1, "anisotropy_energy_meV_per_magnetic_atom": 1.7, "easy_axis": "b", "hard_axis": "a", "direction_is_clear_of_the_k_point_error": true, "orbital_moments_μB": {"spins along b": {"Fe1": 0.074, "Fe2": 0.084, "Co": 0.041}, "spins along c": {"Fe1": 0.088, "Fe2": 0.089, "Co": 0.089}}}, "structure": {"cell": {"a": 2.786, "b": 3.421, "c": 13.89}, "sites": [["Fe", "2q", 0, 0, 0.1944], ["Fe", "2q", 0, 0, 0.3982], ["Co", "1a", 0, 0, 0], ["Ir", "1h", 0.5, 0.5, 0.5], ["Ir", "2t", 0.5, 0.5, 0.0983], ["Ir", "2t", 0.5, 0.5, 0.2985]], "relaxed_in": "r²SCAN", "starting_structure": "a calculated one from the Alexandria database"}, "ground_state": {"method": "r²SCAN", "program": "dft", "energy_above_hull_meV_per_atom": 28, "magnetic_order": "antiferromagnetic"}, "notes_on_the_results": {"notes": ["In the calculated order, spins are parallel out to 2.70 Å, and opposed in all of the Co–Co pairs at 2.79 Å and in all of the Fe1–Fe1 pairs at 2.79 Å. An element's sites are numbered as they come in the structure. The real crystal's pattern can be another.", "Spin–orbit coupling is added to the collinear state by second variation. In r²SCAN the spin moments within atomic spheres are Fe1 ±3.21, Fe2 ±3.26, Co ±2.15 μB. The magnetic atoms are taken to be those of Fe1, Fe2 and Co.", "The easiest direction is b. Spins along c cost 1.67 meV per magnetic atom more, and along a, the hardest, 1.92. The barrier between the first two is K = 10.08 MJ/m³, to within about 0.27 from the k-points and how they are summed.", "In meV per magnetic atom, the energy along c less that along b is made of +1.69 from spin–orbit coupling in second variation with smearing, +0.00 from removing the smearing and −0.03 from the dipolar fields between the atoms (without a sample's shape). Half the change in each element's spin–orbit energy is Fe −0.26, Co −0.15, Ir +2.29. That splits what two elements cause together equally between them, and would add up to the first part if second order were exact.", "Orbital moments are means over a site's atoms, projected on orthogonalised (Löwdin) atomic orbitals, in second variation, and positive where parallel to the atom's spin.", "The dipolar part is summed over the spin density of the run without spin–orbit coupling. It leaves out each atom's field on itself, taking an atom to be all the points that lie nearest to it. With touching spheres as the atoms, it would be −0.02 meV per magnetic atom, in place of −0.03.", "In its projected form, r²SCAN sees the spin density only along the direction that is being tested, so a tilt of the spins away from that direction has no exchange field.", "The finest k-mesh has 1,848 points. The directions' energies are summed on it by tetrahedra, which have no smearing but converge more slowly with the k-mesh. The density, the spin and orbital moments and the elements' shares have a Gaussian smearing of 0.1 eV. The PAW data and the cutoff, of 627 eV, are the defaults of the DFT code.", "The anisotropy is for 0 K, and includes the dipolar energy. We haven't tested the orbital moments against measurements. The anisotropy belongs to the distorted crystal, and can be quite different in space group P4/mmm, with which the relaxation began.", "The remaining notes are on the crystal's structure and ground state.", "The crystal's relaxation began in space group P4/mmm with 10 atoms in the primitive cell, and didn't keep that symmetry."]}, "run_times": {"this_property": ["r²SCAN single point (20 atoms, 231 k-points, spin-polarised): 38 s on 16 vCPUs (Intel Xeon).", "NumPy and SciPy, dipolar sum over the spin density: 7 s on 16 vCPUs (Intel Xeon).", "r²SCAN single point with force-theorem magnetic anisotropy, continued from the converged state (20 atoms, 231 k-points, 1,848-point k-mesh for the non-self-consistent bands, spin-polarised): 8.7 min on 16 vCPUs (Intel Xeon).", "Together these used 2.5 vCPU-hours."]}}